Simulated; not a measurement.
{"formula": "Y2CuZn2", "space_group": "Immm", "property": "Bader charges", "method": {"name": "r²SCAN, with Bader's analysis of the density", "program": "our DFT code", "known_error": "In our tests on over 100 crystals, our DFT code's and VASP's mean charges of an element differed by 0.01 e in the median, and by about 0.3 e at most, in perchlorates, where our DFT code's match a calculation with all the electrons."}, "notes": ["A Bader charge is not an oxidation state: in a salt it's usually smaller, and in an alloy it also counts how the atoms share the space.", "Our own script averages the atoms' charges, and gives any maximum of the density on a bond between two like atoms of a non-metal or metalloid to those atoms.", "Electrons between the atoms, as in an electride, count as an atom's unless the density has a maximum there."], "structure": {"cell": {"a": 4.29, "b": 5.217, "c": 9.093}, "sites": [["Y", "4i", 0, 0, 0.3054], ["Cu", "2b", 0, 0.5, 0.5], ["Zn", "4g", 0, 0.2499, 0]], "relaxed_in": "r²SCAN", "starting_structure": "a calculated one from the Alexandria database"}, "values": {"mean_charges_e": {"Y": 1.48, "Cu": -1.01, "Zn": -0.98}, "mean_basin_volumes_Å3": {"Y": 18.0, "Cu": 21.9, "Zn": 21.9}}, "ground_state": {"method": "r²SCAN", "program": "our DFT code", "energy_above_hull_meV_per_atom": 85, "magnetic_order": "none"}, "run_times": {"this_property": ["Our DFT code, r²SCAN single point with Bader charges (5 atoms, 864 k-points): 30 s on 4 vCPUs (Intel Xeon)."]}}